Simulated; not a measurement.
{"formula": "Bi2O2Se", "space_group": "I4/mmm", "property": "relaxed structure and ground state", "method": {"name": "optB88-vdW", "program": "VASP 6.6.1", "in_general": "The crystal is relaxed with density functional theory in VASP, a plane-wave PAW code, using optB88-vdW, a nonlocal van der Waals functional, with spin. DFT starts from a learned potential's guess (PET-MAD or PET-OMat) where that lies near the starting structure, and from the starting structure too where the guess goes far. A few collinear magnetic orders are tried wherever a moment survives, and the relaxation keeps the starting symmetry unless such an order lowers it. All this is at 0 K, for perfectly ordered crystals, without zero-point energy, spin–orbit coupling or a Hubbard U. VASP gives the energies, forces and stresses, and our own optimiser moves the atoms and the cell, with the stress corrected for the finite cutoff.", "caveats": ["Spin–orbit coupling, which is left out, may narrow or close this gap. In our tests on 266 insulators with bismuth, pooled over methods from PBE and r²SCAN to hybrids and G₀W₀, it took 0.45 eV off the gap in the median, and up to 1.7."]}, "structure": {"cell": {"a": 3.922, "c": 12.368}, "sites": [["Bi", "4e", 0, 0, 0.353], ["O", "4d", 0, 0.5, 0.25], ["Se", "2a", 0, 0, 0]], "relaxed_in": "optB88-vdW", "starting_structure": "a calculated one from the Materials Project", "before_relaxation": {"space_group": "I4/mmm", "cell": {"a": 3.891, "c": 12.249}, "sites": [["Bi", "4e", 0, 0, 0.3527], ["O", "4d", 0, 0.5, 0.25], ["Se", "2a", 0, 0, 0]]}}, "values": {"volume_Å3_per_atom": 19.02, "density_g_per_cm3": 9.23, "formation_energy_eV_per_atom": -1.1, "band_gap_eV": 0.42, "least_direct_gap_eV": 1.34, "magnetic_order": "none"}, "notes_on_the_results": {"notes": ["Relaxed Bi₂O₂Se: space group I4/mmm, 5 atoms in the primitive cell, 19.02 Å³ per atom, 9.23 g/cm³", "Neighbours: Bi has 4 O at 2.34 Å and 4 Se at 3.32 Å. O has 4 Bi at 2.34 Å. Se has 8 Bi at 3.32 Å. The shortest Bi–Bi distance is 3.64 Å.", "Formation energy: −1.100 eV per atom, from rhombohedral Bi (space group R-3m), O₂ molecules and trigonal Se (space group P3_121).", "Magnetism: no moments survive from a start with parallel spins.", "Band gap (optB88-vdW): 0.42 eV, indirect, from a point near k = (0.52, 0, 0.12) to Γ. The least direct gap is 1.34 eV, at Γ. Spin–orbit coupling, which is left out, may narrow or close this gap. In our tests on 266 insulators with bismuth, pooled over methods from PBE and r²SCAN to hybrids and G₀W₀, it took 0.45 eV off the gap in the median, and up to 1.7. Here k is in the reciprocal axes of the conventional cell."]}, "run_times": {"this_calculation": ["VASP, optB88-vdW single point (5 atoms, 75 k-points, spin-polarised, light settings): 28 s on 16 vCPUs (Intel Xeon).", "The learned potential PET-OMat, finite-difference Hessian to precondition DFT's relaxation, 2 runs (5 atoms): 7 to 8 s each on 4 vCPUs (AMD EPYC).", "VASP, optB88-vdW relaxation, 2 runs (5 atoms): 77 s (100 k-points, 4 steps) and 88 s (243 k-points, 3 steps) on 16 vCPUs (Intel Xeon).", "VASP, optB88-vdW single point with band energies (5 atoms, 243 k-points, bands at 158 k-points): 66 s on 16 vCPUs (Intel Xeon).", "Together these used 70 vCPU-minutes."]}}